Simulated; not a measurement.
{"formula": "MnRh2IrS8", "space_group": "P2/m", "property": "orbital make-up of the electronic states", "method": {"name": "r²SCAN, with Löwdin's projections of the states", "program": "our DFT code", "known_error": "In our tests on 61 crystals, our DFT code and VASP agreed within 0.05 eV on a centre and 1 point on a share nine times in ten, but another choice of orbitals often changes a share by 10 to 60% of itself, and typically moves a centre by 0.1 eV, or by 0.3 for an early metal's d and 0.7 for a metal's p."}, "notes": ["Our DFT code projects the states on free atoms' orbitals, made orthogonal by Löwdin's method, and our own script averages over energy, so counts and shares are approximate.", "A shell's centre is the mean energy of the middle 80% of its filled states, over all its element's atoms, and its marks are the means around their 10% and 90% points. Its count includes its share of the bonds, so a formally empty shell has one too.", "Energies are from the Fermi level, and states are counted down to −12 eV, or −17 for S 3p. A shell may have gaps between its marks, so its centre is a mean and needn't be a level. Weight in a distant band can pull a mark far out, and the centre too.", "Densities of states are of both spins, and are converged to about 5%, except beside narrow peaks and in dips. Those at the Fermi level are averaged over about 0.1 eV, so beside a steep edge they take in its tail.", "The rest of the states lies in shells that aren't named, such as most elements' outer s, or in no orbital, as between the atoms. Most metals' empty p shells aren't projected on, so their neighbours' counts and shares take in part of that weight.", "These states are calculated without spin–orbit coupling, which would split Ir 5d.", "The remaining notes are on the crystal's structure and ground state.", "Without a U, r²SCAN can turn an insulating sulfide or selenide with moments into a metal, as r²SCAN did GaV₄S₈ in our tests, though most such metals had no gap in HSE06 either."], "caution": "The crystal's structure or ground state is in some doubt; see the notes after the results.", "values": {"filled_shells": {"Mn 3d": {"electrons_per_atom": 5.8, "centre_eV": -2.33, "lower_mark_eV": -5.6, "upper_mark_eV": -0.8}, "Rh 4d": {"electrons_per_atom": 7.9, "centre_eV": -3.94, "lower_mark_eV": -6.9, "upper_mark_eV": -2.1}, "Ir 5d": {"electrons_per_atom": 7.5, "centre_eV": -4.44, "lower_mark_eV": -7.4, "upper_mark_eV": -2.3}, "S 3p": {"electrons_per_atom": 4.3, "centre_eV": -5.35, "lower_mark_eV": -7.9, "upper_mark_eV": -2.3}}, "states_at_the_fermi_level_per_eV_per_atom": 0.51, "mean_states_per_eV_per_atom_in_ranges_from_the_fermi_level": {"−1.5 to 0 eV": 0.29, "−0.3 to 0 eV": 0.4, "0 to 0.3 eV": 0.69, "0 to 1.5 eV": 0.73}, "shares_at_the_fermi_level_percent": {"S 3p": 51, "Rh 4d": 20, "Mn 3d": 11, "Ir 5d": 7, "the rest": 12}, "states_at_the_fermi_level_per_eV_per_atom_of_its_element": {"Mn 3d": 0.66, "Rh 4d": 0.61, "Ir 5d": 0.4, "S 3p": 0.39}}, "structure": {"cell": {"a": 4.701, "b": 7.126, "c": 5.615, "beta": 90.5}, "sites": [["Mn", "1a", 0, 0, 0], ["Rh", "2l", 0.5, 0.2456, 0.5], ["Ir", "1b", 0, 0.5, 0], ["S", "2m", 0.1979, 0, 0.635], ["S", "2n", 0.2073, 0.5, 0.6219], ["S", "4o", 0.2748, 0.2404, 0.1241]], "relaxed_in": "r²SCAN", "starting_structure": "a calculated one from the Alexandria database"}, "ground_state": {"method": "r²SCAN", "program": "our DFT code", "energy_above_hull_meV_per_atom": 128, "magnetic_order": "antiferromagnetic", "kind_of_order_is_decided_in_this_method": false}, "notes_on_the_results": {"notes": ["Within 1.5 eV of the Fermi level the density of states, per eV and atom and averaged over about 0.1 eV, is highest (0.97) at +0.85 eV. It stays above half of that from −0.03 to +1.38 eV. Within 1.5 eV of the Fermi level it is lowest (0.14) at −0.50 eV.", "The remaining notes are on the crystal's structure and ground state.", "The magnetic order is undecided, since the lowest states are too close to rank with confidence. Only some starts reach its moments, and DFT often gives such a metal moments that the real one lacks, so this one's may not be real."]}, "run_times": {"this_property": ["Our DFT code, r²SCAN single point with density of states (24 atoms, 140 k-points, 756-point k-mesh for the density of states, spin-polarised): 2.0 min on 16 vCPUs (AMD EPYC)."]}}